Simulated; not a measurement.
{"formula": "BaCdSbF", "space_group": "P4/nmm", "property": "refractive index and optical absorption", "method": {"name": "r²SCAN+rVV10 by independent particles, moved to HSE06's gap, without excitons, local fields, phonons or spin–orbit coupling", "program": "dft", "known_error": "In our tests on 54 crystals with direct gaps over 1.2 eV, it missed the refractive index measured below the gap by 3% on average, while Abbe numbers were about a quarter too high, and absorption near the edge was often only half the measured."}, "notes": ["If p, d or f levels of Sb form a band edge, spin–orbit coupling mixes them, which can brighten a weak or forbidden transition, though not one that parity forbids, and can shrink the spread between polarisations.", "The remaining notes are on the crystal's structure and ground state.", "Without spin–orbit coupling, a narrow gap in r²SCAN+rVV10 of a compound of Sb, Te, Hg or Tl can be too wide as well as too narrow.", "With spin–orbit coupling a gap in r²SCAN+rVV10 is usually too narrow, so it needn't be nearer the real one than the gap without."], "caution": "Some of these results are doubtful; see the notes after them.", "values": {"refractive_index_at_long_wavelengths": 2.92, "electronic_permittivity": 8.55, "refractive_index_at_589_nm": 3.48, "refractive_index_at_589_nm_by_polarisation": {"across c": 3.64, "along c": 3.13}, "birefringence_at_long_wavelengths": 0.211, "birefringence_at_589_nm": 0.508, "abbe_number": null, "onset_of_direct_absorption_at_1_per_μm_eV": 2.29, "onset_above_band_gap_eV": 1.42, "onset_of_direct_absorption_at_10_per_μm_eV": 2.67, "direct_absorption_at_589_nm_per_μm": 0.29, "efficiency_of_an_ideal_solar_cell_0.5_μm_thick_by_direct_absorption_percent": 5.7}, "structure": {"origin_choice": 2, "cell": {"a": 4.595, "c": 9.659}, "sites": [["Ba", "2c", 0.25, 0.25, 0.3601], ["Cd", "2a", 0.75, 0.25, 0], ["Sb", "2c", 0.25, 0.25, 0.8126], ["F", "2b", 0.75, 0.25, 0.5]], "relaxed_in": "r²SCAN+rVV10", "starting_structure": "a measured one from the Crystallography Open Database"}, "ground_state": {"method": "r²SCAN+rVV10", "program": "dft", "energy_above_hull_meV_per_atom": 0, "magnetic_order": "none"}, "notes_on_the_results": {"notes": ["Every transition is moved up by 0.31 eV, which makes the least direct gap 0.87 eV, as in HSE06. That is also its band gap.", "The transition across r²SCAN+rVV10's least direct gap, at Γ, is forbidden or nearly so: its Kane energy 2|p|²/m is under 0.01 eV. The first transition at that point whose mean Kane energy is 1 eV or more lies 1.40 eV higher.", "Direct absorption that is under 1 per μm, but can still matter in a thick piece, begins at the least direct gap of 0.87 eV.", "Some polarisation reaches 1 per μm at 2.26 eV, and at 2.65 eV all of them do, a spread of 0.39 eV. By axis, it is first reached at 2.26 eV across c and 2.65 eV along c.", "Up to 8 eV, the mean ε₂, smoothed, has a peak of 19 at 4.0 eV.", "Light of 589 nm lies above the direct gap, so the index there is the real part of a complex one, which we haven't tested and which can change fast with the wavelength. The mean index rises by 0.6781 from 656 to 486 nm, for an Abbe number of 3.7, which doesn't count, since the crystal absorbs at or near those wavelengths.", "Sunlight (AM1.5G) offers 52.1 mA/cm² above the band gap of 0.87 eV, of which a film 500 nm thick on a mirror, with no reflection at its front, absorbs 11.4. With only the radiative loss of a perfect absorber with that gap, a film's efficiency would be 5.7%.", "Spin–orbit coupling, which is left out, narrows the least direct gap by 0.23 eV, and may move the onsets by as much. The absorption at 589 nm could then be much stronger.", "The onsets share the error of HSE06's gap. In our tests on 27 semiconductors to which it gave under 1 eV, HSE06 missed the measured gap by 0.2 eV on average."]}, "run_times": {"this_property": ["HSE06 single point (8 atoms, 72 k-points): 14 s on 16 vCPUs (AMD EPYC).", "r²SCAN+rVV10 single point with independent-particle optics, 2 runs (8 atoms, 192 k-points): 18 s (1 k-point for the optics, 23 empty bands) and 3.5 min (48 empty bands) on 4 vCPUs (AMD EPYC).", "Together these used 19 vCPU-minutes."]}}